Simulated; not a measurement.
{"formula": "K4ZrS4", "space_group": "P-1", "property": "spin–orbit splittings at the band edges", "method": {"name": "r²SCAN with spin–orbit coupling", "program": "dft", "known_error": "In our tests on 11 semiconductors with no atom heavier than tellurium, r²SCAN's split-off energies were typically 5% under the measured ones (in Carrier and Wei, arXiv:cond-mat/0403409), while its gaps are usually too narrow, and its spin splittings have had only one test against measurement (Sakano et al., arXiv:1205.3005)."}, "notes": ["The bands, and so the gap, were made self-consistent with spin–orbit coupling, with no atom moved.", "The crystal has an inversion, which with time reversal keeps every level twofold, so no band's spins are split.", "Coordinates of k are in the reciprocal axes of the conventional cell.", "The remaining notes are on the crystal's structure and ground state.", "The gap in r²SCAN+rVV10 is typically 20 to 30% too narrow, by our tests."], "structure": {"cell": {"a": 7.565, "b": 7.922, "c": 10.629, "alpha": 74.18, "beta": 82.53, "gamma": 68.98}, "sites": [["K", "2i", 0.2114, 0.5072, 0.0612], ["K", "2i", 0.2154, 0.2214, 0.4429], ["K", "2i", 0.2812, 0.0389, 0.8604], ["K", "2i", 0.2725, 0.5481, 0.6534], ["Zr", "2i", 0.2377, 0.8471, 0.2548], ["S", "2i", 0.0423, 0.17, 0.1707], ["S", "2i", 0.0422, 0.6527, 0.3189], ["S", "2i", 0.4225, 0.8156, 0.4314], ["S", "2i", 0.4714, 0.7214, 0.0977]], "relaxed_in": "r²SCAN+rVV10", "starting_structure": "a guess, made by putting other elements into another crystal's structure, and relaxing or resizing it with learned potentials"}, "values": {"r²SCAN_gap_without_the_coupling_eV": 3.63, "r²SCAN_gap_with_the_coupling_eV": 3.62, "valence_top_at": "near k = (0.54, 0.17, 0.25)", "conduction_bottom_at": "near k = (0.06, 0.04, 0)", "valence_spin_splitting_meV": 0, "valence_spin_splitting_coefficient_α_eV_Å": 0, "conduction_spin_splitting_meV": 0, "conduction_spin_splitting_coefficient_α_eV_Å": 0}, "ground_state": {"method": "r²SCAN+rVV10", "program": "dft", "energy_above_hull_meV_per_atom": 0, "magnetic_order": "none"}, "notes_on_the_results": {"notes": ["Without the coupling, neither edge is a threefold level that lies clear of the other bands, so no split-off energy is given."]}, "run_times": {"this_property": ["r²SCAN single point (18 atoms, 18 k-points): 15 s on 4 vCPUs (Intel Xeon).", "r²SCAN single point (18 atoms, 75 k-points): 27 s on 16 vCPUs (Intel Xeon).", "r²SCAN single point with band energies, 3 runs (18 atoms, 18 k-points): from 6 s (bands at 45 k-points) to 29 s (bands at 107 k-points) on 16 vCPUs, summing to 50 s.", "r²SCAN+SOC single point with band energies (18 atoms, 18 k-points, with a search for the band edges over many further k-points): 49 s on 16 vCPUs (Intel Xeon).", "Together these used 35 vCPU-minutes."]}}